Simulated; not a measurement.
{"series": "Adatoms on W(100)", "what_changes": "the adatom", "about": "These values are gathered from the members' own records, and the series may have further members that aren't given here. A pair of members is compared in the methods that have both. The methods disagree on it if two put it in opposite orders, each by more than any stated margin, and it's otherwise too close to tell if one is within that margin. Signs are counted likewise. A percentage is null where the mean size is within the margin. Agreement between methods doesn't show that they're right.", "quantities": [{"quantity": "barrier for hopping, in the easiest direction, in eV", "methods_and_checks": ["Plane-wave PAW in the DFT code. Sites and paths were searched on a learned potential that was corrected to each member's first method, and were converged in every semilocal one, while any hybrid's values are single points. A barrier for hopping is the highest saddle on the lowest route that was found from the adatom's lowest site to a copy of it, less that site's energy. On flat faces, mostly of metals, r²SCAN+rVV10's barriers have a median error of 26% against 87 measurements, which misses our mark of 20%."], "members": [{"member": "H", "note": "Its own record lists a doubt.", "r²SCAN+rVV10": 0.425, "PBEsol": 0.421, "RPBE": 0.41}, {"member": "B", "note": "Its own record lists a doubt.", "r²SCAN+rVV10": 2.223, "PBEsol": 2.127, "RPBE": 2.024}, {"member": "C", "note": "Its own record lists a doubt.", "r²SCAN+rVV10": 1.861, "PBEsol": 1.85, "RPBE": 1.69}, {"member": "N", "note": "Its own record lists a doubt.", "r²SCAN+rVV10": 0.774, "PBEsol": 0.872, "RPBE": 0.53}, {"member": "O", "note": "Its own record lists a doubt.", "r²SCAN+rVV10": 0.752, "PBEsol": 0.704, "RPBE": 0.515}, {"member": "F", "note": "Its own record lists a doubt.", "r²SCAN+rVV10": 0.112, "PBEsol": 0.132, "RPBE": 0.182}, {"member": "Na", "note": "Its own record lists a doubt.", "r²SCAN+rVV10": 0.122, "PBEsol": 0.142, "RPBE": 0.136}, {"member": "Mg", "note": "Its own record lists a doubt.", "r²SCAN+rVV10": 0.532, "PBEsol": 0.543, "RPBE": 0.482}, {"member": "Al", "note": "Its own record lists a doubt.", "r²SCAN+rVV10": 1.421, "PBEsol": 1.398, "RPBE": 1.272}, {"member": "Si", "note": "Its own record lists a doubt.", "r²SCAN+rVV10": 2.13, "PBEsol": 2.082, "RPBE": 1.908}, {"member": "P", "note": "Its own record lists a doubt.", "r²SCAN+rVV10": 1.912, "PBEsol": 1.922, "RPBE": 1.672}, {"member": "S", "note": "Its own record lists a doubt.", "r²SCAN+rVV10": 0.771, "PBEsol": 0.857, "RPBE": 0.549}, {"member": "Cl", "note": "Its own record lists a doubt.", "r²SCAN+rVV10": 0.379, "PBEsol": 0.343, "RPBE": 0.266}, {"member": "Ti", "note": "Its own record lists a doubt.", "r²SCAN+rVV10": 1.103, "PBEsol": 1.127, "RPBE": 1.105}, {"member": "V", "note": "Its own record lists a doubt.", "r²SCAN+rVV10": 1.186, "PBEsol": 1.342, "RPBE": 1.311}, {"member": "Cr", "note": "Its own record lists a doubt.", "r²SCAN+rVV10": 0.707, "RPBE": 0.931}, {"member": "Fe", "note": "Its own record lists a doubt.", "r²SCAN+rVV10": 1.187, "PBEsol": 1.28, "RPBE": 1.082}, {"member": "Ni", "note": "Its own record lists a doubt.", "r²SCAN+rVV10": 1.078, "PBEsol": 1.22, "RPBE": 0.865}, {"member": "Cu", "note": "Its own record lists a doubt.", "r²SCAN+rVV10": 0.76, "PBEsol": 0.825, "RPBE": 0.506}, {"member": "Zn", "note": "Its own record lists a doubt.", "r²SCAN+rVV10": 0.793, "PBEsol": 0.81, "RPBE": 0.576}, {"member": "Ga", "note": "Its own record lists a doubt.", "r²SCAN+rVV10": 1.302, "PBEsol": 1.27, "RPBE": 1.05}, {"member": "Ge", "note": "Its own record lists a doubt.", "r²SCAN+rVV10": 1.756, "PBEsol": 1.704, "RPBE": 1.489}, {"member": "Y", "note": "Its own record lists a doubt.", "r²SCAN+rVV10": 0.718, "PBEsol": 0.865, "RPBE": 0.705}, {"member": "Zr", "note": "Its own record lists a doubt.", "r²SCAN+rVV10": 1.173, "PBEsol": 1.206, "RPBE": 1.184}, {"member": "Nb", "note": "Its own record lists a doubt.", "r²SCAN+rVV10": 1.547, "PBEsol": 1.611, "RPBE": 1.58}, {"member": "Mo", "note": "Its own record lists a doubt.", "r²SCAN+rVV10": 1.84, "PBEsol": 1.803, "RPBE": 1.839}, {"member": "Ru", "note": "Its own record lists a doubt.", "r²SCAN+rVV10": 1.472, "PBEsol": 1.578, "RPBE": 1.291}, {"member": "Rh", "note": "Its own record lists a doubt.", "r²SCAN+rVV10": 1.007, "PBEsol": 1.15, "RPBE": 0.842}, {"member": "Pd", "note": "Its own record lists a doubt.", "r²SCAN+rVV10": 0.713, "PBEsol": 0.79, "RPBE": 0.602}, {"member": "Ag", "note": "Its own record lists a doubt.", "r²SCAN+rVV10": 0.453, "PBEsol": 0.504, "RPBE": 0.29}, {"member": "In", "note": "Its own record lists a doubt.", "r²SCAN+rVV10": 0.835, "PBEsol": 0.824, "RPBE": 0.606}, {"member": "Sn", "note": "Its own record lists a doubt.", "r²SCAN+rVV10": 1.271, "PBEsol": 1.23, "RPBE": 1.022}, {"member": "Sb", "note": "Its own record lists a doubt.", "r²SCAN+rVV10": 1.254, "PBEsol": 1.236, "RPBE": 1.041}, {"member": "Hf", "note": "Its own record lists a doubt.", "r²SCAN+rVV10": 1.287, "PBEsol": 1.378, "RPBE": 1.342}, {"member": "Ta", "note": "Its own record lists a doubt.", "r²SCAN+rVV10": 1.691, "PBEsol": 1.782, "RPBE": 1.761}, {"member": "W", "note": "Its own record lists a doubt.", "r²SCAN+rVV10": 1.938, "PBEsol": 1.92, "RPBE": 1.935}, {"member": "Re", "note": "Its own record lists a doubt.", "r²SCAN+rVV10": 1.981, "PBEsol": 1.909, "RPBE": 1.92}, {"member": "Os", "note": "Its own record lists a doubt.", "r²SCAN+rVV10": 1.904, "PBEsol": 2.014, "RPBE": 1.672}, {"member": "Ir", "note": "Its own record lists a doubt.", "r²SCAN+rVV10": 1.395, "PBEsol": 1.551, "RPBE": 1.161}, {"member": "Pt", "note": "Its own record lists a doubt.", "r²SCAN+rVV10": 0.842, "PBEsol": 1.021, "RPBE": 0.665}, {"member": "Au", "note": "Its own record lists a doubt.", "r²SCAN+rVV10": 0.449, "PBEsol": 0.514, "RPBE": 0.25}, {"member": "Pb", "note": "Its own record lists a doubt.", "r²SCAN+rVV10": 0.868, "PBEsol": 0.865, "RPBE": 0.643}, {"member": "Bi", "note": "Its own record lists a doubt.", "r²SCAN+rVV10": 0.959, "PBEsol": 0.96, "RPBE": 0.782}], "agreement": {"margin": 0.02, "all methods": {"on_each_member's_sign": {"agree": 43, "disagree": 0}, "on_each_pair's_order": {"agree": 800, "disagree": 66, "too_close_to_tell": 37}}, "RPBE against r²SCAN+rVV10": {"on_each_member's_sign": {"agree": 43, "disagree": 0}, "on_each_pair's_order": {"agree": 819, "disagree": 55, "too_close_to_tell": 29}, "mean_difference": -0.121, "mean_absolute_difference_as_percent_of_the_mean_size": 13.1, "mean_absolute_difference_in_changes_between_members_as_percent_of_their_mean_size": 21.6}, "PBEsol against r²SCAN+rVV10": {"on_each_member's_sign": {"agree": 42, "disagree": 0}, "on_each_pair's_order": {"agree": 806, "disagree": 21, "too_close_to_tell": 34}, "mean_difference": 0.0359, "mean_absolute_difference_as_percent_of_the_mean_size": 5.4, "mean_absolute_difference_in_changes_between_members_as_percent_of_their_mean_size": 12.7}}}, {"quantity": "barrier for hopping, in any other direction, in eV", "methods_and_checks": ["Plane-wave PAW in the DFT code. Sites and paths were searched on a learned potential that was corrected to each member's first method, and were converged in every semilocal one, while any hybrid's values are single points. A barrier for hopping is the highest saddle on the lowest route that was found from the adatom's lowest site to a copy of it, less that site's energy. On flat faces, mostly of metals, r²SCAN+rVV10's barriers have a median error of 26% against 87 measurements, which misses our mark of 20%."], "members": [{"member": "H", "note": "Its own record lists a doubt.", "r²SCAN+rVV10": 0.643, "PBEsol": 0.523, "RPBE": 0.638}, {"member": "B", "note": "Its own record lists a doubt.", "r²SCAN+rVV10": 2.256, "PBEsol": 2.135, "RPBE": 2.048}, {"member": "C", "note": "Its own record lists a doubt.", "r²SCAN+rVV10": 1.947, "PBEsol": 2.115, "RPBE": 1.701}, {"member": "O", "note": "Its own record lists a doubt.", "r²SCAN+rVV10": 0.752, "PBEsol": 0.715, "RPBE": 0.57}, {"member": "F", "note": "Its own record lists a doubt.", "r²SCAN+rVV10": 0.274, "PBEsol": 0.266, "RPBE": 0.394}, {"member": "Na", "note": "Its own record lists a doubt.", "PBEsol": 0.166, "RPBE": 0.145}, {"member": "Mg", "note": "Its own record lists a doubt.", "r²SCAN+rVV10": 0.706, "PBEsol": 0.71, "RPBE": 0.61}, {"member": "Al", "note": "Its own record lists a doubt.", "r²SCAN+rVV10": 1.751, "PBEsol": 1.702, "RPBE": 1.565}, {"member": "Si", "note": "Its own record lists a doubt.", "r²SCAN+rVV10": 2.231, "PBEsol": 2.198, "RPBE": 1.981}, {"member": "P", "note": "Its own record lists a doubt.", "r²SCAN+rVV10": 1.923, "PBEsol": 1.955, "RPBE": 1.672}, {"member": "S", "note": "Its own record lists a doubt.", "r²SCAN+rVV10": 0.848, "PBEsol": 0.908, "RPBE": 0.638}, {"member": "Cl", "note": "Its own record lists a doubt.", "r²SCAN+rVV10": 0.41, "PBEsol": 0.417, "RPBE": 0.266}, {"member": "Ti", "note": "Its own record lists a doubt.", "r²SCAN+rVV10": 1.244, "PBEsol": 1.197, "RPBE": 1.235}, {"member": "V", "note": "Its own record lists a doubt.", "r²SCAN+rVV10": 1.64, "PBEsol": 2.001, "RPBE": 1.762}, {"member": "Cr", "note": "Its own record lists a doubt.", "r²SCAN+rVV10": 0.885, "RPBE": 1.058}, {"member": "Mn", "note": "Its own record lists a doubt.", "r²SCAN+rVV10": 0.954}, {"member": "Fe", "note": "Its own record lists a doubt.", "r²SCAN+rVV10": 1.236, "PBEsol": 1.429, "RPBE": 1.082}, {"member": "Cu", "note": "Its own record lists a doubt.", "r²SCAN+rVV10": 0.814, "PBEsol": 0.858, "RPBE": 0.625}, {"member": "Zn", "note": "Its own record lists a doubt.", "r²SCAN+rVV10": 0.902, "PBEsol": 0.928, "RPBE": 0.612}, {"member": "Ga", "note": "Its own record lists a doubt.", "r²SCAN+rVV10": 1.614, "PBEsol": 1.56, "RPBE": 1.32}, {"member": "Y", "note": "Its own record lists a doubt.", "r²SCAN+rVV10": 1.053, "PBEsol": 1.117, "RPBE": 1.01}, {"member": "Zr", "note": "Its own record lists a doubt.", "r²SCAN+rVV10": 1.329, "PBEsol": 1.242, "RPBE": 1.291}, {"member": "Nb", "note": "Its own record lists a doubt.", "r²SCAN+rVV10": 2.199, "PBEsol": 2.294, "RPBE": 2.071}, {"member": "Mo", "note": "Its own record lists a doubt.", "r²SCAN+rVV10": 2.343, "PBEsol": 2.351, "RPBE": 2.186}, {"member": "Ru", "note": "Its own record lists a doubt.", "r²SCAN+rVV10": 1.643, "PBEsol": 1.718, "RPBE": 1.411}, {"member": "Rh", "note": "Its own record lists a doubt.", "r²SCAN+rVV10": 1.16, "PBEsol": 1.289, "RPBE": 0.949}, {"member": "Pd", "note": "Its own record lists a doubt.", "r²SCAN+rVV10": 0.83, "PBEsol": 0.896, "RPBE": 0.648}, {"member": "Ag", "note": "Its own record lists a doubt.", "r²SCAN+rVV10": 0.477, "PBEsol": 0.515, "RPBE": 0.388}, {"member": "In", "note": "Its own record lists a doubt.", "r²SCAN+rVV10": 1.193, "PBEsol": 1.168, "RPBE": 0.886}, {"member": "Sb", "note": "Its own record lists a doubt.", "r²SCAN+rVV10": 1.464, "PBEsol": 1.465, "RPBE": 1.214}, {"member": "Hf", "note": "Its own record lists a doubt.", "r²SCAN+rVV10": 1.826, "PBEsol": 1.908, "RPBE": 1.721}, {"member": "Ta", "note": "Its own record lists a doubt.", "r²SCAN+rVV10": 1.748, "PBEsol": 1.799, "RPBE": 1.791}, {"member": "Re", "note": "Its own record lists a doubt.", "r²SCAN+rVV10": 2.113, "PBEsol": 2.052, "RPBE": 2.048}, {"member": "Os", "note": "Its own record lists a doubt.", "r²SCAN+rVV10": 2.068, "PBEsol": 2.014, "RPBE": 1.766}, {"member": "Ir", "note": "Its own record lists a doubt.", "r²SCAN+rVV10": 1.487, "PBEsol": 1.637, "RPBE": 1.207}, {"member": "Pt", "note": "Its own record lists a doubt.", "r²SCAN+rVV10": 0.888, "PBEsol": 1.063, "RPBE": 0.682}, {"member": "Au", "note": "Its own record lists a doubt.", "r²SCAN+rVV10": 0.493, "PBEsol": 0.553, "RPBE": 0.385}, {"member": "Pb", "note": "Its own record lists a doubt.", "r²SCAN+rVV10": 1.215, "PBEsol": 1.189, "RPBE": 0.92}, {"member": "Bi", "note": "Its own record lists a doubt.", "r²SCAN+rVV10": 1.225, "PBEsol": 1.231, "RPBE": 0.994}], "agreement": {"margin": 0.02, "all methods": {"on_each_member's_sign": {"agree": 38, "disagree": 0}, "on_each_pair's_order": {"agree": 628, "disagree": 45, "too_close_to_tell": 29}}, "RPBE against r²SCAN+rVV10": {"on_each_member's_sign": {"agree": 37, "disagree": 0}, "on_each_pair's_order": {"agree": 607, "disagree": 33, "too_close_to_tell": 26}, "mean_difference": -0.148, "mean_absolute_difference_as_percent_of_the_mean_size": 13.1, "mean_absolute_difference_in_changes_between_members_as_percent_of_their_mean_size": 20.5}, "PBEsol against r²SCAN+rVV10": {"on_each_member's_sign": {"agree": 36, "disagree": 0}, "on_each_pair's_order": {"agree": 595, "disagree": 17, "too_close_to_tell": 18}, "mean_difference": 0.0326, "mean_absolute_difference_as_percent_of_the_mean_size": 5.5, "mean_absolute_difference_in_changes_between_members_as_percent_of_their_mean_size": 15.3}}}, {"quantity": "adsorption energy, in eV", "methods_and_checks": ["Plane-wave PAW in the DFT code. Sites and paths were searched on a learned potential that was corrected to each member's first method, and were converged in every semilocal one, while any hybrid's values are single points. An adsorption energy is from the clean slab and the free atom, and is negative where the atom binds. Against 26 measured adsorption energies of metal atoms, nearly all on metals, r²SCAN+rVV10's median error is 26% (0.53 eV; always guessing the measured median gives 15%), and it binds too strongly in 21. That misses our mark of 10%."], "members": [{"member": "H", "note": "Its own record lists a doubt.", "r²SCAN+rVV10": -3.364, "PBEsol": -3.314, "RPBE": -3.09}, {"member": "B", "note": "Its own record lists a doubt.", "r²SCAN+rVV10": -7.967, "PBEsol": -8.216, "RPBE": -7.296}, {"member": "C", "note": "Its own record lists a doubt.", "r²SCAN+rVV10": -9.206, "PBEsol": -9.766, "RPBE": -8.628}, {"member": "N", "note": "Its own record lists a doubt.", "r²SCAN+rVV10": -7.275, "PBEsol": -7.929, "RPBE": -6.799}, {"member": "O", "note": "Its own record lists a doubt.", "r²SCAN+rVV10": -7.31, "PBEsol": -7.705, "RPBE": -6.868}, {"member": "F", "note": "Its own record lists a doubt.", "r²SCAN+rVV10": -5.611, "PBEsol": -5.806, "RPBE": -5.291}, {"member": "Na", "note": "Its own record lists a doubt.", "r²SCAN+rVV10": -2.225, "PBEsol": -2.148, "RPBE": -1.85}, {"member": "Mg", "note": "Its own record lists a doubt.", "r²SCAN+rVV10": -2.662, "PBEsol": -2.509, "RPBE": -1.971}, {"member": "Al", "note": "Its own record lists a doubt.", "r²SCAN+rVV10": -5.253, "PBEsol": -5.184, "RPBE": -4.419}, {"member": "Si", "note": "Its own record lists a doubt.", "r²SCAN+rVV10": -7.255, "PBEsol": -7.272, "RPBE": -6.365}, {"member": "P", "note": "Its own record lists a doubt.", "r²SCAN+rVV10": -7.179, "PBEsol": -7.359, "RPBE": -6.344}, {"member": "S", "note": "Its own record lists a doubt.", "r²SCAN+rVV10": -6.868, "PBEsol": -7.054, "RPBE": -5.97}, {"member": "Cl", "note": "Its own record lists a doubt.", "r²SCAN+rVV10": -4.884, "PBEsol": -4.839, "RPBE": -4.221}, {"member": "Ti", "note": "Its own record lists a doubt.", "r²SCAN+rVV10": -5.545, "PBEsol": -6.568, "RPBE": -5.394}, {"member": "V", "note": "Its own record lists a doubt.", "r²SCAN+rVV10": -5.07, "PBEsol": -6.197, "RPBE": -5.009}, {"member": "Cr", "note": "Its own record lists a doubt.", "r²SCAN+rVV10": -3.432, "PBEsol": -4.443, "RPBE": -3.252}, {"member": "Mn", "note": "Its own record lists a doubt.", "r²SCAN+rVV10": -3.813, "PBEsol": -4.489, "RPBE": -3.345}, {"member": "Fe", "note": "Its own record lists a doubt.", "r²SCAN+rVV10": -4.926, "PBEsol": -5.651, "RPBE": -4.353}, {"member": "Ni", "note": "Its own record lists a doubt.", "r²SCAN+rVV10": -5.098, "PBEsol": -5.903, "RPBE": -4.581}, {"member": "Cu", "note": "Its own record lists a doubt.", "r²SCAN+rVV10": -4.326, "PBEsol": -4.313, "RPBE": -3.35}, {"member": "Zn", "note": "Its own record lists a doubt.", "r²SCAN+rVV10": -2.544, "PBEsol": -2.422, "RPBE": -1.556}, {"member": "Ga", "note": "Its own record lists a doubt.", "r²SCAN+rVV10": -4.846, "PBEsol": -4.77, "RPBE": -3.81}, {"member": "Ge", "note": "Its own record lists a doubt.", "r²SCAN+rVV10": -6.512, "PBEsol": -6.487, "RPBE": -5.467}, {"member": "Y", "note": "Its own record lists a doubt.", "r²SCAN+rVV10": -5.492, "PBEsol": -5.83, "RPBE": -4.761}, {"member": "Zr", "note": "Its own record lists a doubt.", "r²SCAN+rVV10": -6.783, "PBEsol": -7.672, "RPBE": -6.387}, {"member": "Nb", "note": "Its own record lists a doubt.", "r²SCAN+rVV10": -7.156, "PBEsol": -8.105, "RPBE": -6.769}, {"member": "Mo", "note": "Its own record lists a doubt.", "r²SCAN+rVV10": -6.028, "PBEsol": -7.187, "RPBE": -5.781}, {"member": "Ru", "note": "Its own record lists a doubt.", "r²SCAN+rVV10": -6.965, "PBEsol": -8.018, "RPBE": -6.404}, {"member": "Rh", "note": "Its own record lists a doubt.", "r²SCAN+rVV10": -6.53, "PBEsol": -7.419, "RPBE": -5.879}, {"member": "Pd", "note": "Its own record lists a doubt.", "r²SCAN+rVV10": -5.29, "PBEsol": -5.312, "RPBE": -4.159}, {"member": "Ag", "note": "Its own record lists a doubt.", "r²SCAN+rVV10": -3.457, "PBEsol": -3.418, "RPBE": -2.548}, {"member": "In", "note": "Its own record lists a doubt.", "r²SCAN+rVV10": -4.053, "PBEsol": -3.992, "RPBE": -3.042}, {"member": "Sn", "note": "Its own record lists a doubt.", "r²SCAN+rVV10": -5.573, "PBEsol": -5.544, "RPBE": -4.544}, {"member": "Sb", "note": "Its own record lists a doubt.", "r²SCAN+rVV10": -5.637, "PBEsol": -5.723, "RPBE": -4.707}, {"member": "Hf", "note": "Its own record lists a doubt.", "r²SCAN+rVV10": -7.181, "PBEsol": -7.723, "RPBE": -6.39}, {"member": "Ta", "note": "Its own record lists a doubt.", "r²SCAN+rVV10": -8.282, "PBEsol": -9.047, "RPBE": -7.546}, {"member": "W", "note": "Its own record lists a doubt.", "r²SCAN+rVV10": -7.75, "PBEsol": -8.711, "RPBE": -7.257}, {"member": "Re", "note": "Its own record lists a doubt.", "r²SCAN+rVV10": -7.667, "PBEsol": -8.503, "RPBE": -6.88}, {"member": "Os", "note": "Its own record lists a doubt.", "r²SCAN+rVV10": -8.397, "PBEsol": -9.305, "RPBE": -7.605}, {"member": "Ir", "note": "Its own record lists a doubt.", "r²SCAN+rVV10": -8.213, "PBEsol": -9.048, "RPBE": -7.35}, {"member": "Pt", "note": "Its own record lists a doubt.", "r²SCAN+rVV10": -7.254, "PBEsol": -7.582, "RPBE": -6.157}, {"member": "Au", "note": "Its own record lists a doubt.", "r²SCAN+rVV10": -4.653, "PBEsol": -4.567, "RPBE": -3.531}, {"member": "Pb", "note": "Its own record lists a doubt.", "r²SCAN+rVV10": -4.825, "PBEsol": -4.884, "RPBE": -3.888}, {"member": "Bi", "note": "Its own record lists a doubt.", "r²SCAN+rVV10": -4.963, "PBEsol": -5.149, "RPBE": -4.16}], "agreement": {"margin": 0.02, "all methods": {"on_each_member's_sign": {"agree": 44, "disagree": 0}, "on_each_pair's_order": {"agree": 870, "disagree": 67, "too_close_to_tell": 9}}, "PBEsol against r²SCAN+rVV10": {"on_each_member's_sign": {"agree": 44, "disagree": 0}, "on_each_pair's_order": {"agree": 881, "disagree": 59, "too_close_to_tell": 6}, "mean_difference": -0.404, "mean_absolute_difference_as_percent_of_the_mean_size": 7.6, "mean_absolute_difference_in_changes_between_members_as_percent_of_their_mean_size": 25.1}, "RPBE against r²SCAN+rVV10": {"on_each_member's_sign": {"agree": 44, "disagree": 0}, "on_each_pair's_order": {"agree": 894, "disagree": 42, "too_close_to_tell": 10}, "mean_difference": 0.69, "mean_absolute_difference_as_percent_of_the_mean_size": 11.9, "mean_absolute_difference_in_changes_between_members_as_percent_of_their_mean_size": 16.7}}}, {"quantity": "barrier for exchange with a surface atom, in eV", "methods_and_checks": ["Plane-wave PAW in the DFT code. Sites and paths were searched on a learned potential that was corrected to each member's first method, and were converged in every semilocal one, while any hybrid's values are single points. In an exchange the adatom takes a surface atom's place, and that atom becomes the adatom. On flat faces, mostly of metals, r²SCAN+rVV10's barriers have a median error of 26% against 87 measurements, which misses our mark of 20%."], "members": [{"member": "Al", "note": "Its own record lists a doubt.", "r²SCAN+rVV10": 2.075, "PBEsol": 1.874, "RPBE": 1.743}, {"member": "Si", "note": "Its own record lists a doubt.", "r²SCAN+rVV10": 2.442, "PBEsol": 2.195, "RPBE": 2.128}, {"member": "V", "note": "Its own record lists a doubt.", "r²SCAN+rVV10": 2.159, "PBEsol": 2.035, "RPBE": 2.096}, {"member": "Cr", "note": "Its own record lists a doubt.", "r²SCAN+rVV10": 1.698, "RPBE": 1.74}, {"member": "Fe", "note": "Its own record lists a doubt.", "RPBE": 1.682}, {"member": "Ni", "note": "Its own record lists a doubt.", "r²SCAN+rVV10": 1.572, "PBEsol": 1.496}, {"member": "Ga", "note": "Its own record lists a doubt.", "r²SCAN+rVV10": 2.067, "PBEsol": 1.864, "RPBE": 1.773}, {"member": "Nb", "note": "Its own record lists a doubt.", "r²SCAN+rVV10": 2.228, "PBEsol": 2.007, "RPBE": 2.052}, {"member": "Mo", "note": "Its own record lists a doubt.", "r²SCAN+rVV10": 2.359, "PBEsol": 2.072, "RPBE": 2.186}, {"member": "Ru", "note": "Its own record lists a doubt.", "r²SCAN+rVV10": 1.82, "PBEsol": 1.668, "RPBE": 1.726}, {"member": "Rh", "note": "Its own record lists a doubt.", "r²SCAN+rVV10": 1.519, "PBEsol": 1.42, "RPBE": 1.425}, {"member": "In", "note": "Its own record lists a doubt.", "r²SCAN+rVV10": 1.746, "PBEsol": 1.57, "RPBE": 1.501}, {"member": "Sn", "note": "Its own record lists a doubt.", "r²SCAN+rVV10": 1.983, "PBEsol": 1.702, "RPBE": 1.692}, {"member": "Hf", "note": "Its own record lists a doubt.", "r²SCAN+rVV10": 2.03, "PBEsol": 1.895, "RPBE": 1.884}, {"member": "Ta", "note": "Its own record lists a doubt.", "r²SCAN+rVV10": 2.21, "PBEsol": 1.974, "RPBE": 2.095}, {"member": "W", "note": "Its own record lists a doubt.", "r²SCAN+rVV10": 2.207, "PBEsol": 2.009, "RPBE": 2.079}, {"member": "Re", "note": "Its own record lists a doubt.", "r²SCAN+rVV10": 2.165, "PBEsol": 1.835, "RPBE": 2.008}, {"member": "Os", "note": "Its own record lists a doubt.", "r²SCAN+rVV10": 1.813, "PBEsol": 1.68, "RPBE": 1.701}, {"member": "Ir", "note": "Its own record lists a doubt.", "r²SCAN+rVV10": 1.566, "PBEsol": 1.48, "RPBE": 1.48}, {"member": "Pt", "note": "Its own record lists a doubt.", "r²SCAN+rVV10": 1.379, "PBEsol": 1.234, "RPBE": 1.258}, {"member": "Pb", "note": "Its own record lists a doubt.", "r²SCAN+rVV10": 1.793, "PBEsol": 1.614, "RPBE": 1.498}], "agreement": {"margin": 0.02, "all methods": {"on_each_member's_sign": {"agree": 20, "disagree": 0}, "on_each_pair's_order": {"agree": 161, "disagree": 16, "too_close_to_tell": 12}}, "RPBE against r²SCAN+rVV10": {"on_each_member's_sign": {"agree": 19, "disagree": 0}, "on_each_pair's_order": {"agree": 147, "disagree": 10, "too_close_to_tell": 14}, "mean_difference": -0.168, "mean_absolute_difference_as_percent_of_the_mean_size": 8.8, "mean_absolute_difference_in_changes_between_members_as_percent_of_their_mean_size": 33.6}, "PBEsol against r²SCAN+rVV10": {"on_each_member's_sign": {"agree": 19, "disagree": 0}, "on_each_pair's_order": {"agree": 155, "disagree": 8, "too_close_to_tell": 8}, "mean_difference": -0.185, "mean_absolute_difference_as_percent_of_the_mean_size": 9.4, "mean_absolute_difference_in_changes_between_members_as_percent_of_their_mean_size": 23.4}}}]}